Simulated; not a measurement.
{"formula": "Li2Sn5Cl12", "space_group": "C2/m", "property": "orbital make-up of the electronic states", "method": {"name": "r²SCAN+rVV10, with Löwdin's projections of the states", "program": "our DFT code", "known_error": "In our tests on 61 crystals, our DFT code and VASP agreed within 0.05 eV on a centre and 1 point on a share nine times in ten, but another choice of orbitals often changes a share by 10 to 60% of itself, and typically moves a centre by 0.1 eV, or by 0.3 for an early metal's d and 0.7 for a metal's p."}, "notes": ["Our DFT code projects the states on free atoms' orbitals, made orthogonal by Löwdin's method, and our own script averages over energy, so counts and shares are approximate.", "A shell's centre is the mean energy of the middle 80% of its filled states, over all its element's atoms, and its marks are the means around their 10% and 90% points. Its count includes its share of the bonds, so a formally empty shell has one too.", "Energies are from the valence-band top, and states are counted down to −17 eV. A shell may have gaps between its marks, so its centre is a mean and needn't be a level. Weight in a distant band can pull a mark far out, and the centre too.", "The shares of the highest filled and the lowest empty state are means over any states that are degenerate with them. Those within 0.3 eV can differ, since a flatter band nearby can outweigh that state.", "The rest of the states lies in shells that aren't named, such as most elements' outer s, or in no orbital, as between the atoms. Most metals' empty p shells aren't projected on, so their neighbours' counts and shares take in part of that weight.", "These states are calculated without spin–orbit coupling, which would split Sn 5p.", "The remaining notes are on the crystal's structure and ground state.", "The gap of a halide in r²SCAN+rVV10 is typically 25 to 35% too narrow, by our tests."], "values": {"filled_shells": {"Sn 5s": {"electrons_per_atom": 1.9, "centre_eV": -4.94, "lower_mark_eV": -8.0, "upper_mark_eV": -0.7}, "Sn 5p": {"electrons_per_atom": 1.3, "centre_eV": null, "lower_mark_eV": null, "upper_mark_eV": -2.1}, "Cl 3p": {"electrons_per_atom": 5.5, "centre_eV": -2.91, "lower_mark_eV": -4.8, "upper_mark_eV": -1.4}}, "shares_within_0.3_eV_of_the_valence_band_top_percent": {"Cl 3p": 62, "Sn 5s": 33, "Sn 5p": 3, "the rest": 3}, "shares_within_0.3_eV_of_the_conduction_band_bottom_percent": {"Sn 5p": 83, "Cl 3p": 5, "the rest": 11}, "shares_of_the_highest_filled_state_percent": {"Cl 3p": 65, "Sn 5s": 32, "the rest": 2}, "shares_of_the_lowest_empty_state_percent": {"Sn 5p": 85, "Cl 3p": 4, "the rest": 11}}, "structure": {"cell": {"a": 15.846, "b": 7.494, "c": 8.904, "beta": 107.32}, "sites": [["Li", "4g", 0, 0.2199, 0], ["Sn", "2c", 0, 0, 0.5], ["Sn", "4i", 0.3191, 0, 0.6828], ["Sn", "4i", 0.3272, 0, 0.1862], ["Cl", "4i", 0.0068, 0, 0.8092], ["Cl", "4i", 0.4972, 0, 0.7919], ["Cl", "8j", 0.1407, 0.2569, 0.5771], ["Cl", "8j", 0.1645, 0.2608, 0.0942]], "relaxed_in": "r²SCAN+rVV10", "starting_structure": "a calculated one from the Alexandria database"}, "ground_state": {"method": "r²SCAN+rVV10", "program": "our DFT code", "energy_above_hull_meV_per_atom": 52, "magnetic_order": "none"}, "notes_on_the_results": {"notes": ["Part of Sn 5p lies far down, among the s bands, which pull its lower mark down to −15.3 eV, and can pull its centre too, which comes out at −5.31 eV, so neither is given as a value."]}, "run_times": {"this_property": ["Our DFT code, r²SCAN+rVV10 single point with density of states (19 atoms, 48 k-points, 567-point k-mesh for the density of states): 74 s on 16 vCPUs (Intel Xeon)."]}}